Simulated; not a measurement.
{"subject": "Diffusion of one Ga adatom on bare TiN(100)", "series": ["Adatoms on bare TiN(100), in which the adatom changes", "Ga adatoms on bare faces of compounds and semiconductors, in which the substrate changes"], "substrate": "The cell has Ti₃₆N₃₆ and one adatom, in 8.96 × 8.96 Å at 90°, and is 21.9 Å high. The slab was cut from the bulk crystal, with 4 atomic layers. The lowest 2 are held at the bulk's places. Its lattice constants are r²SCAN+rVV10's. The clean slab was relaxed in each semilocal method, also from one random shake, which found nothing lower by over 0.02 eV.", "method": {"r²SCAN+rVV10": "Plane-wave PAW in the DFT code, with a cutoff of 510 eV (the middle of a smooth one), 4 × 4 k-points shifted off Γ, Gaussian smearing of 0.15 eV extrapolated to zero, and a dipole correction. Sites and saddles were run without spin, unless a test of each found a lower magnetic state. Each site and saddle is converged to 0.03 eV/Å on DFT's own forces, and each saddle's DFT curvature along its path is negative or nearly zero, unless a doubt says otherwise. Forces had an SCF tolerance of 1e-6 eV an atom, which is looser than the default. Each energy had the default, and the program's search for lower electronic states.", "rev-vdW-DF2": "Converged in the same way in the same cell, with a cutoff of 510 eV. Its points began at r²SCAN+rVV10's, and it had no search of its own for other sites or paths.", "RPBE": "Converged in the same way in the same cell, with a cutoff of 510 eV. Its points began at r²SCAN+rVV10's, and it had no search of its own for other sites or paths.", "search": "The learned potential PET-MAD-S v1.6.0, corrected to this case's 11 r²SCAN+rVV10 points, proposed the structures. From 6 unlike places it found 1 site and traced 1 path between sites. Exchange with the surface's atoms isn't covered. Every energy here is DFT's, but which sites a saddle joins, and the stability of each point in other directions, rest on that corrected potential.", "left_out": "The energies have no zero-point or thermal part, and no spin–orbit coupling. The cell is neutral, and the surface has no defects but those named."}, "known_errors": ["Against 87 measured barriers on flat faces, mostly of metals, r²SCAN+rVV10's median error is 26% (0.08 eV), more often too high than too low, which misses our mark of 20%. Between cases that share an adatom or a substrate and differ by over 0.1 eV, it has the right order in 169 of 186 pairs, with a mean error of 47% of the mean difference. The measurements have errors too, and those of different laboratories sometimes differ severalfold. Only 9 of them aren't on metals (Ge(001), Si(001), TiO2(110), graphene), and there the median error is 31% (0.09 eV), or 26% in PBEsol.", "Against 26 measured adsorption energies of metal atoms, nearly all on metals, r²SCAN+rVV10's median error is 26% (0.53 eV; always guessing the measured median gives 15%), and it binds too strongly in 21. That misses our mark of 10%.", "A harder search from other starts, begun on another potential, was made for 19 random cases of this sort (4 slower ones, on the less symmetric faces above all, had not ended, and may do worse). It changed 1 of 18 barriers by over 0.03 eV (+0.12 eV), and 3 more had a value in only one of the searches. Rearranged structures are only met by chance, and it met one over 0.1 eV below the usual search's lowest in 4 of those cases. In one its lowest site was 0.1 eV (3%) lower.", "Thicker or wider slabs of this sort weren't tried with an adatom."], "meanings": "An adsorption energy is from the clean slab and the free atom, and is negative where the atom binds. A barrier for hopping is the highest saddle on the lowest route that was found from the adatom's lowest site to a copy of it, less that site's energy. A structure counts as rearranged, and not as a site, if an atom of the slab has left its place, or if the adatom lies over 2 Å below where it would touch the slab from above (by covalent radii).", "doubts": ["Some of these results are doubtful; see the notes after them."], "energies_eV": {"barrier for hopping, in the easiest direction": {"r²SCAN+rVV10": 0.39, "rev-vdW-DF2": 0.299, "RPBE": 0.272}, "adsorption energy": {"r²SCAN+rVV10": -2.348, "rev-vdW-DF2": -2.123, "RPBE": -1.529}}, "agreement_between_methods": ["The barrier for hopping spans 0.118 eV among these 3 methods, or 37% of their mean size.", "The adsorption energy spans 0.819 eV among these 3 methods, or 41% of their mean size.", "They agree on the sign of each energy that more than one of them gives."], "rates_per_second": {"about": "At 25, 100, 250 and 400 °C, for crossing one copy of that saddle from the site that its barrier counts from, by transition-state theory with no tunnelling or recrossing. Every method takes r²SCAN+rVV10's prefactors, which treat the adatom alone, on a held slab, as a quantum harmonic oscillator. The prefactors haven't been checked against measurements, and an error of 0.1 eV in a barrier changes a rate 49-fold at 25 °C and 5.6-fold at 400 °C.", "hopping, in the easiest direction": {"prefactor": "1.8e12, 1.8e12, 1.8e12, 1.8e12 (from vibrations of 2.3, 2.3 and 5.7 THz at the site, and 3.9 and 4.5 THz across the saddle)", "r²SCAN+rVV10": "4.6e5, 9.7e6, 3.1e8, 2.2e9", "rev-vdW-DF2": "1.6e7, 1.6e8, 2.4e9, 1.0e10", "RPBE": "4.6e7, 3.8e8, 4.3e9, 1.6e10", "fastest_over_slowest": "99, 39, 14, 7.6"}}, "routes_in_r²SCAN+rVV10": {"barrier for hopping, in the easiest direction": "Routes of this height span the whole plane. On the corrected potential one of them has 1 move, of 3.0 Å, and advances by (0.0, -3.0) Å."}, "sites_and_saddles_in_r²SCAN+rVV10": {"lowest site": {"nearest_neighbours_A": "1 N at 2.01, 3 Ti at 2.95, 1 Ti at 2.96", "height_over_the_clean_slab's_outermost_atom_A": 1.92, "most_displaced_atom_of_the_slab": "N, by 0.09 Å", "adatom's_Bader_charge_e": -0.07, "adatom's_Hirshfeld_moment_muB": 0.0, "change_in_the_work_function_eV": 0.91, "atoms_around_the_adatom_A": "Ga 0.00 0.00 0.00; N 0.00 0.00 -2.01; Ti -1.52 -1.52 -2.02; Ti -1.52 1.52 -2.02; Ti 1.53 -1.52 -2.02; Ti 1.53 1.53 -2.02; N -3.01 0.00 -1.95; N 0.00 -3.01 -1.95; N 3.01 0.00 -1.95; N 0.00 3.01 -1.95; Ti 0.00 0.00 -4.02"}, "saddle of the hop": {"energy_over_the_lowest_site_eV": 0.39, "nearest_neighbours_A": "2 N at 2.46, 2 Ti at 2.64", "height_over_the_clean_slab's_outermost_atom_A": 1.97, "most_displaced_atom_of_the_slab": "Ti, by 0.12 Å", "adatom's_Bader_charge_e": 0.0, "adatom's_Hirshfeld_moment_muB": 0.0, "change_in_the_work_function_eV": 0.66, "adatom's_rough_share_of_the_motion_along_the_path": 0.97, "atoms_around_the_adatom_A": "Ga 0.00 0.00 0.00; N 1.49 0.00 -1.95; N -1.49 0.00 -1.95; Ti 0.00 1.61 -2.09; Ti 0.00 -1.61 -2.09; N 1.50 3.00 -1.99; N 1.50 -3.01 -1.99; N -1.50 3.00 -1.99; N -1.50 -3.01 -1.99; Ti 2.99 1.50 -2.11; Ti 2.99 -1.50 -2.11; Ti -2.99 1.50 -2.11; Ti -2.99 -1.50 -2.11"}}, "clean_surface": {"work_function_eV": {"r²SCAN+rVV10": 2.79, "rev-vdW-DF2": 3.18, "RPBE": 2.71}, "top_layer's_d_band_centre_from_the_Fermi_level_eV": {"r²SCAN+rVV10": {"Ti": 0.83}}}, "free_atom": {"moment_muB": {"r²SCAN+rVV10": 1.0, "rev-vdW-DF2": 1.0, "RPBE": 1.0}}, "notes_on_the_results": {"doubts": ["For the clean slab, the program warned in r²SCAN+rVV10 that it couldn't rule out a lower magnetic state.", "For the saddle of the hop, the program warned in rev-vdW-DF2 that some electron density remains in the middle of the vacuum.", "For the lowest site and saddle of the hop, the program warned in RPBE that some electron density remains in the middle of the vacuum."]}, "run_times": ["r²SCAN+rVV10 relaxation of a clean slab (72 atoms): 568 s on 16 vCPUs (AMD EPYC).", "search for sites and paths on the learned potential PET-MAD-S v1.6.0 (73 atoms): 45 s on 8 vCPUs (Intel Xeon).", "r²SCAN+rVV10 single points that steer the search in the DFT code, 2 runs (73 atoms): 107 to 145 s each on 16 vCPUs (AMD EPYC, Intel Xeon).", "search for sites and paths on the learned potential PET-MAD-S v1.6.0, corrected to the DFT points so far, 2 runs (73 atoms): 130 to 195 s each on 8 vCPUs (AMD EPYC, Intel Xeon).", "r²SCAN+rVV10 points that settle a minimum, and its search for lower states, in the DFT code (73 atoms): 1,322 s on 16 vCPUs (Intel Xeon).", "r²SCAN+rVV10 points that settle a saddle, and its search for lower states, in the DFT code (73 atoms): 1,478 s on 16 vCPUs (Intel Xeon).", "r²SCAN+rVV10 single point of a clean slab, with the search for lower states, in the DFT code (72 atoms): 603 s on 16 vCPUs (AMD EPYC).", "r²SCAN+rVV10 states of a free atom in the DFT code (1 atoms): 92 s on 8 vCPUs (AMD EPYC).", "r²SCAN+rVV10 single points for the adatom's vibrations in the DFT code, 2 runs (73 atoms): 285 to 358 s each on 16 vCPUs (AMD EPYC 9755, Intel Xeon 6975P-C).", "rev-vdW-DF2 relaxation of a clean slab, 2 runs (72 atoms): 22 to 269 s each on 16 vCPUs (AMD EPYC).", "rev-vdW-DF2 single point of a clean slab, with the search for lower states, in the DFT code (72 atoms): 230 s on 16 vCPUs (AMD EPYC).", "rev-vdW-DF2 states of a free atom in the DFT code (1 atoms): 200 s on 8 vCPUs (AMD EPYC).", "rev-vdW-DF2 points that settle a minimum, and its search for lower states, in the DFT code (73 atoms): 381 s on 16 vCPUs (Intel Xeon).", "rev-vdW-DF2 points that settle a saddle, and its search for lower states, in the DFT code (73 atoms): 1,334 s on 16 vCPUs (Intel Xeon).", "RPBE relaxation of a clean slab, 2 runs (72 atoms): 26 to 219 s each on 16 vCPUs (AMD EPYC).", "RPBE single point of a clean slab, with the search for lower states, in the DFT code (72 atoms): 207 s on 16 vCPUs (AMD EPYC).", "RPBE states of a free atom in the DFT code (1 atoms): 120 s on 8 vCPUs (Intel Xeon).", "RPBE points that settle a minimum, and its search for lower states, in the DFT code (73 atoms): 324 s on 16 vCPUs (Intel Xeon).", "RPBE points that settle a saddle, and its search for lower states, in the DFT code (73 atoms): 374 s on 16 vCPUs (AMD EPYC)."]}